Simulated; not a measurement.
{"step": "SiH3N(CH3)2* → N(CH3)2* + SiH3*", "face": "ZrSi₂(021)", "about": "Part of a network of reactions for the thermal atomic layer deposition of ZrSi2 on itself. The slab was cut from the crystal at rev-vdW-DF2's lattice (a = 3.698, b = 14.789, c = 3.674 Å), and is 8.9 Å thick, with its lowest 56% of atoms held and Si outermost. In rev-vdW-DF2 it had the lowest surface energy, by only 2.8%, of 36 endings of 9 low-index faces that aren't polar, each in its smallest cell, at chemical potentials midway between those of the film's equilibria with its two neighbouring solids. In rev-vdW-DF2's tests of this slab with Cl, CO and an adatom, a finer k-mesh than the energies' moved an energy of adsorption by up to 0.02 eV (1.3%), a wider cell (where the site was the same) by 0.03 eV (2.3%), and more held layers by 0.10 eV (7.1%), where the percentages are of those energies' mean size. By rev-vdW-DF2's static energies this ending would take up more Si even at the film's Si-poor limit, so a lone fragment here binds to a face that would probably be partly covered.", "method": "Plane-wave PAW DFT in our DFT code. rev-vdW-DF2 made the structures and vibrations, from starts that learned potentials proposed, and r²SCAN+rVV10, optB88-vdW and RPBE are single points on those structures. optB88-vdW is close kin to rev-vdW-DF2, so their agreement shows little, and RPBE has no dispersion, so it binds large fragments too weakly. A star marks what is adsorbed. Each fragment is alone in its cell on a clean face, where a film that grows is crowded and rough. Energies are electronic, with no zero-point energy unless they say so. The slab is Zr18Si36, with its lowest 30 atoms held, in a cell of 0.92 nm² by 25 Å, with a dipole correction. Its k-mesh is 2×2 shifted for structures and 3×3 for energies, which are extrapolated from a Gaussian smearing of 0.2 eV. Each energy had a search for lower electronic states. rev-vdW-DF2's also tested for a magnet, and the other methods have spin only where it found one. Wavenumbers are with the slab held still, so by the reduced mass the stretch of a bond to one of its atoms is too low, by up to about half where that atom is much the lighter. Reactants and products are each at their lowest found, and apart, from runs that aren't among those timed here. For a metal complex that any cycle doses, a whole silane, H2, O2, O3 and N2O, that is only among the forms in which it lands from the gas. Free molecules and solids were relaxed in rev-vdW-DF2 too, in cells and meshes of their own, and each method has one cutoff for them and the slab. Atoms count as bonded within 1.22 times the sum of their covalent radii plus 0.1 Å, and hollows of different stacking aren't told apart.", "search": "The learned potential PET-MAD began 18 scans and 40 guesses with the bonds half made, and refined the lowest, which it also tried at 24 other places. Another learned potential climbed from 32 copies of the lowest tops. DFT tried 3 of the lowest paths, and a lower one may exist. Moves between sites and conformers are taken to be faster than the step. One calculator jumped between all these structures, which is the likely cause of any warning on its trajectory's energy.", "known_errors": ["Against 15 barriers of small molecules on Ru, Rh, Ir and NiAl, derived from measurements (three are those of functionals that match molecular beams, one of them RPBE), the mean absolute error was 0.41 eV (46% of the mean size) in rev-vdW-DF2, 0.50 (55%) in r²SCAN+rVV10, 0.35 (39%) in optB88-vdW and 0.16 (18%) in RPBE. On average rev-vdW-DF2 put the 7 from the gas 0.56 eV (77%) too low, the 5 splittings on the surface 0.29 eV (31%) too low and the 3 recombinations 0.28 eV (22%) too high. In rev-vdW-DF2, 29 differences between them of over 0.2 eV (0.87 on average) were 58% off, and 86% had the right sign. So rev-vdW-DF2 missed our pass mark (0.2 eV and 25%, with differences under 50% off and 85% right in sign). RPBE met it. Trends between faces are barely tested. No measured case had a halogen, a precursor or a large ligand, or was on Mo or a silicide.", "A random 162 steps were searched again on PET-MAD alone, about three times as hard and from another seed. In rev-vdW-DF2 its top was over 0.1 eV lower (about 14% of a typical barrier) in 24, and that much higher in 11. Only 10 of the lower ones were converged saddles that lead to the products, and those were at most 0.5 eV lower.", "As a test of the program alone, VASP made r²SCAN+rVV10 single points on the same structures for 1099 steps of smaller fragments without spin. Its barriers differed from our DFT code's by a mean 0.004 eV (0.6% of their mean size), and by at most 0.03."], "outcome": "On the lowest proposed path DFT couldn't converge this step's saddle, so the barrier is only an estimate, which may be too high or too low. The top is no stationary point: DFT relaxed it with its reacting coordinates held where PET-MAD's path was highest, and with springs on any other bond within the adsorbate that was about to part. ", "reaction_energy_eV": {"rev-vdW-DF2": -0.92, "r²SCAN+rVV10": -0.93, "optB88-vdW": -0.99, "RPBE": -1.0, "range": "0.08 eV, 8% of their mean size (0.07 eV without RPBE)", "signs": "agree"}, "in_rev-vdW-DF2": {"apart": {"SiH3N(CH3)2*": "N to 1 Si; Si to 2 Si and 2 Zr; H to 1 Zr (×2)", "N(CH3)2*": "N to 1 Si and 1 Zr", "SiH3*": "Si to 1 Si and 1 Zr; H to 1 Zr"}, "at_the_top": {"bonds_to_the_slab_Å": {"N5–Si(s)": [2.07], "Si10–Si(s)": [2.91], "Si10–Zr(s)": [2.96], "H12–Zr(s)": [2.04]}, "own_bonds_Å": {"C1–N5": 1.49, "N5–C6": 1.49, "N5–Si10": 1.81, "Si10–H11": 1.49, "Si10–H12": 1.56, "Si10–H13": 1.5}, "bader_charge_e": -0.25, "bader_charges_e": {"C1": 0.26, "N5": -1.5, "C6": 0.27, "Si10": 2.53}, "work_function_eV": {"clean": 4.95, "with_it": 3.73}, "d_band_centre_of_the_bonded_atoms_when_clean_eV": 1.3, "largest_move_of_a_slab_atom_Å": 0.16, "wavenumbers_cm-1": "29i 80 106 128 170 204 236 271 285 324 401 442 520 620 691 747 857 889 1001 1074 1097 1146 1181 1211 1381 1409 1418 1423 1440 1443 1690 2097 2117 2912 2916 2986 2987 3007 3009", "structure_Å": "C1 0.00 0.00 2.25; H2 -0.16 0.17 3.33; H3 0.54 0.86 1.82; H4 0.61 -0.91 2.11; N5 -1.31 -0.18 1.58; C6 -2.00 -1.36 2.16; H7 -1.41 -2.27 1.95; H8 -2.10 -1.23 3.24; H9 -2.99 -1.49 1.70; Si10 -2.32 1.32 1.62; H11 -1.31 2.39 1.43; H12 -3.64 0.88 0.91; H13 -2.89 1.42 3.01; Si(s) -1.17 -0.33 -0.48; Zr(s) -3.50 1.23 -1.09"}}, "notes": ["Another path has a saddle in rev-vdW-DF2, at +0.67 eV from this top."], "run_times": ["a search for a fragment's poses with the learned potential PET-MAD (67 atoms): 600 s on 16 vCPUs (AMD EPYC).", "a search for a step's saddles with the learned potential PET-MAD (67 atoms): 1,161 s on 16 vCPUs (AMD EPYC).", "rev-vdW-DF2 search for a saddle and its ends in our DFT code, with the learned potential PET-MAD choosing the steps, 2 runs (67 atoms): 296 to 1,263 s each on 16 vCPUs (AMD EPYC).", "rev-vdW-DF2 relaxation of a slab in our DFT code (54 atoms): 18 s on 16 vCPUs (AMD EPYC).", "rev-vdW-DF2 single point on a slab in our DFT code, with a search for lower electronic states, 3 runs (54 to 67 atoms): 11 to 97 s each on 16 vCPUs (AMD EPYC).", "r²SCAN+rVV10 single point on a slab in our DFT code, with a search for lower electronic states, 2 runs (54 to 67 atoms): 105 to 168 s each on 16 vCPUs (Intel Xeon).", "optB88-vdW single point on a slab in our DFT code, with a search for lower electronic states, 2 runs (54 to 67 atoms): 50 to 78 s each on 16 vCPUs (Intel Xeon).", "RPBE single point on a slab in our DFT code, with a search for lower electronic states, 2 runs (54 to 67 atoms): 16 to 34 s each on 16 vCPUs (AMD EPYC, Intel Xeon).", "searches for saddles and their ends with a learned potential, and not DFT (67 atoms): 23 s on one shared H100.", "rev-vdW-DF2 force constants of an adsorbate by finite differences in our DFT code, 3 runs (67 atoms): 161 to 758 s each on 16 vCPUs (AMD EPYC, Intel Xeon)."]}